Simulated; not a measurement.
{"formula": "PtAuZn2", "space_group": "Cmmm", "property": "electric field gradients and quadrupole couplings", "method": {"name": "r²SCAN", "program": "dft", "known_error": "These runs use's own PAW data, which differ from the ground state's."}, "notes": ["The gradients are for atoms at rest. Vzz is the tensor's principal value of largest size. A coupling is the size of eQVzz/h, for the isotope's tabulated quadrupole moment Q (Stone, IAEA, INDC(NDS)-0833, 2021).", "Spin–orbit coupling is left out, which can move the gradients at and beside Pt and Au. In our tests it moved some heavy elements' by next to nothing, and Bi's in Bi₂Se₃ by over half.", "We haven't compared a gradient at Pt with measurement, so the known error doesn't cover it."], "caution": "Some of these results are doubtful; see the notes after them.", "values": {"sites": {"Pt": {"Vzz_1e21_V_per_m2": 10.2, "asymmetry": 0.47}, "Au": {"Vzz_1e21_V_per_m2": -17.4, "asymmetry": 0.52, "Vzz_axis": "along a (towards a neighbouring Pt)", "isotope": "197Au", "quadrupole_coupling_size_MHz": 230, "highest_NQR_line_MHz": 120}, "Zn": {"Vzz_1e21_V_per_m2": -3.5, "asymmetry": 0.6, "isotope": "67Zn", "quadrupole_coupling_size_MHz": 10.3, "highest_NQR_line_MHz": 2.91}}}, "structure": {"cell": {"a": 5.618, "b": 7.303, "c": 2.893}, "sites": [["Pt", "2a", 0, 0, 0], ["Au", "2b", 0.5, 0, 0], ["Zn", "4f", 0.25, 0.25, 0.5]], "relaxed_in": "r²SCAN", "starting_structure": "a calculated one from the Alexandria database"}, "ground_state": {"method": "r²SCAN", "program": "dft", "energy_above_hull_meV_per_atom": 24, "magnetic_order": "none"}, "notes_on_the_results": {"notes": ["By Löwdin's projections in the DFT code, Au's d orbitals hold 9.75 electrons, and dxy + dx²−y² − (dxz + dyz)/2 − dz² is +0.04, with z along the axis of Vzz. These counts move charge from anions to cations, so they compare only between sites with like neighbours, and to about 0.03 electron. A positive imbalance makes Vzz more positive, but uneven p orbitals, which aren't counted, often outweigh it.", "The gradient at Pt is what is left of large parts that cancel.", "The gradient at Au is less sure than the known error says. Those of linear gold(I) were 11 to 38% too small, and those of square-planar gold(III) up to 1.9 mm/s off, most of all where the measured one is near zero.", "At Pt and Zn, a coarser mesh of k-points may change the gradient by up to a quarter, or by 0.04 × 10²¹ V/m² where it is small.", "The remaining notes are on the crystal's structure and ground state.", "Another structure of this formula, one from Alexandria in space group P4/mmm, lies 9 meV per atom below the crystal."]}, "run_times": {"this_property": ["r²SCAN single point with electric field gradients (4 atoms, 16,800 k-points): 1.8 min on 4 vCPUs (Intel Xeon).", "r²SCAN single point with electric field gradients on a coarser k-mesh as a check (4 atoms, 6,300 k-points): 36 s on 4 vCPUs (Intel Xeon).", "r²SCAN single point (4 atoms, 3,456 k-points): 71 s on 4 vCPUs (Intel Xeon).", "Together these used 14 vCPU-minutes."]}}